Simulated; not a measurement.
{"formula": "HfFeRuSn", "space_group": "F-43m", "property": "Mössbauer parameters", "of": {"nucleus": "119Sn"}, "method": {"name": "r²SCAN", "program": "dft", "known_error": "In our tests its isomer shifts missed 27 measured ones by 0.12 mm/s on average, and its splittings were typically a quarter off, and too large for tin(II)."}, "notes": ["The parameters are for atoms at rest. Velocities are for the γ ray of 23.87 keV. The splitting has the sign of eQVzz, for the excited level's tabulated quadrupole moment Q of −132 mb (Stone, IAEA, INDC(NDS)-0833, 2021).", "The hyperfine field rests on the calculated magnetic order, leaves out its orbital and dipolar parts, and isn't given as a value. At Sb in Pd₂MnSb it was 15% too large (Phys. Rev. C 13, OSTI 7362589).", "The isomer shift is against CaSnO₃ or SnO₂, from the density at the nucleus by a straight line that is fitted to the measured shifts of 27 sites. How well it ranks similar crystals hasn't been tested.", "Spin–orbit coupling is left out, which can move the gradients at and beside Hf and Sn. In our tests it moved some heavy elements' by next to nothing, and Bi's in Bi₂Se₃ by over half.", "The gradients are those of the magnetic state, whose order, uneven filling of the orbitals or slight distortion can give a site a gradient or an asymmetry that the structure's symmetry forbids.", "The remaining notes are on the crystal's structure and ground state.", "r²SCAN puts the magnetic metals Cr, Fe and Co too low in energy beside many of their compounds, so one that has been made can seem unstable, most of all where that element is among its competing phases. r²SCAN puts grey tin, the reference for Sn, about 0.1 eV per atom too far below white tin, the metal (against the real difference in Mehl et al., arXiv:2010.07168). So a metal's formation energy can be about 0.1 eV too high for each Sn atom, as our fit to measured intermetallics also finds, with a wide scatter. That changes its energy above the hull only where elemental Sn is a competing phase.", "r²SCAN can choose the wrong magnetic order, or give one to a crystal that really has none."], "caution": "The crystal's structure or ground state is in some doubt; see the notes after the results.", "structure": {"cell": {"a": 6.318}, "sites": [["Hf", "4a", 0, 0, 0], ["Fe", "4c", 0.25, 0.25, 0.25], ["Ru", "4d", 0.75, 0.75, 0.75], ["Sn", "4b", 0.5, 0.5, 0.5]], "relaxed_in": "r²SCAN", "starting_structure": "a calculated one from the Open Quantum Materials Database"}, "values": {"sites": {"Sn": {"isomer_shift_mm_per_s": 1.18, "quadrupole_splitting_mm_per_s": 0.01, "Vzz_1e21_V_per_m2": -0.168, "asymmetry": 0, "Vzz_axis": "along ⟨111⟩ (along its bonds to Fe and Ru)", "contact_hyperfine_field_T": null}}}, "ground_state": {"method": "r²SCAN", "program": "dft", "energy_above_hull_meV_per_atom": 101, "magnetic_order": "antiferromagnetic"}, "notes_on_the_results": {"notes": ["At Sn the calculation gives a contact hyperfine field of size 5.5 T.", "By Löwdin's projections, Sn's valence shell holds 1.22 s and 2.98 p electrons, of which the p orbital along the axis of Vzz holds 0.99 electrons, and the two across it 0.99 each on average. These counts move charge from anions to cations, so they compare only between sites with like neighbours, and to about 0.03 electron. In our tests an imbalance of under 0.2 electron followed the gradient poorly. In a few test crystals an s electron was worth about +3.6 mm/s of shift, and a p electron −0.4.", "The structure's symmetry would allow no gradient at Sn, but the magnetic order, or a distortion too slight to be shown, breaks that symmetry.", "The remaining notes are on the crystal's structure and ground state.", "Calculated moments can open a gap as narrow as this crystal's in one that is really a metal, as r²SCAN's do in TaSe₂, though a real gap may also be wider."]}, "run_times": {"this_property": ["r²SCAN single point with electric field gradients, 5 runs (8 atoms, spin-polarised): from 33 s (1,372 k-points) to 96 s (2,916 k-points) on 16 vCPUs (AMD EPYC), summing to 5.0 min.", "r²SCAN single point, 2 runs (8 atoms, 864 k-points, spin-polarised): 31 to 52 s each on 16 vCPUs (AMD EPYC).", "Together these used 1.7 vCPU-hours."]}}